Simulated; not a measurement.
{"formula": "K5OBr2Cl", "space_group": "Immm", "property": "band gap", "method": {"name": "HSE06, without phonons or spin–orbit coupling, but for the values that name the coupling", "program": "dft", "known_error": "In our tests on 150 semiconductors to which it gave 1 to 4 eV, HSE06 missed the measured gap by 0.3 eV on average, and was up to about 1 eV too narrow in ionic ones."}, "values": {"band_gap_eV": 2.48, "gap_type": "direct", "valence_top_at": "Γ", "conduction_bottom_at": "Γ", "least_direct_gap_eV": 2.48, "band_gap_with_spin_orbit_eV": 2.48}, "structure": {"cell": {"a": 4.981, "b": 7.193, "c": 15.548}, "sites": [["K", "2a", 0, 0, 0], ["K", "8l", 0, 0.254, 0.3819], ["O", "2b", 0, 0.5, 0.5], ["Br", "4i", 0, 0, 0.2086], ["Cl", "2d", 0.5, 0, 0.5]], "relaxed_in": "r²SCAN+rVV10", "starting_structure": "a calculated one from the Alexandria database"}, "ground_state": {"method": "r²SCAN+rVV10", "program": "dft", "energy_above_hull_meV_per_atom": 44, "band_gap_eV": 1.57, "magnetic_order": "none"}, "notes_on_the_results": {"notes": ["Spin–orbit coupling doesn't change the gap in r²SCAN on this structure, and so is taken not to change HSE06's."]}, "run_times": {"this_property": ["HSE06 single point with band energies (9 atoms, 48 k-points, bands at 1 k-point): 16 s on 16 vCPUs (Intel Xeon).", "r²SCAN single point, 2 runs (9 atoms): 8 s (48 k-points) and 14 s (144 k-points) on 4 vCPUs (Intel Xeon).", "r²SCAN single point with band energies, 2 runs (9 atoms, 48 k-points): 14 s (bands at 42 k-points) and 14 s (bands at 4 k-points) on 4 vCPUs (Intel Xeon).", "r²SCAN+SOC single point with band energies (9 atoms, 48 k-points, with a search for the band edges over many further k-points): 18 s on 16 vCPUs (Intel Xeon).", "Together these used 12 vCPU-minutes.", "Of these, the runs added for a study of the band edges with spin–orbit coupling (methods run: r²SCAN, r²SCAN+SOC) used 8.1 vCPU-minutes.", "A calculation may also rest on runs that weren't added for it."]}}